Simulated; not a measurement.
{"formula": "CaMg3Cu2", "space_group": "P6/mmm", "property": "Bader charges", "method": {"name": "r²SCAN, with Bader's analysis of the density", "program": "our DFT code", "known_error": "In our tests on over 100 crystals, our DFT code's and VASP's mean charges of an element differed by 0.01 e in the median, and by about 0.3 e at most, in perchlorates, where our DFT code's match a calculation with all the electrons."}, "notes": ["A Bader charge is not an oxidation state: in a salt it's usually smaller, and in an alloy it also counts how the atoms share the space.", "Our own script averages the atoms' charges, and gives any maximum of the density on a bond between two like atoms of a non-metal or metalloid to those atoms.", "Electrons between the atoms, as in an electride, count as an atom's unless the density has a maximum there."], "values": {"mean_charges_e": {"Ca": 1.36, "Mg": 1.21, "Cu": -2.5}, "mean_basin_volumes_Å3": {"Ca": 16.5, "Mg": 10.4, "Cu": 38.5}}, "structure": {"cell": {"a": 5.844, "c": 4.218}, "sites": [["Ca", "1a", 0, 0, 0], ["Mg", "3g", 0.5, 0, 0.5], ["Cu", "2c", "1/3", "2/3", 0]], "relaxed_in": "r²SCAN", "starting_structure": "a calculated one from the Alexandria database"}, "ground_state": {"method": "r²SCAN", "program": "our DFT code", "energy_above_hull_meV_per_atom": 94, "magnetic_order": "none"}, "run_times": {"this_property": ["Our DFT code, r²SCAN single point with Bader charges (6 atoms, 972 k-points): 19 s on 4 vCPUs (Intel Xeon)."]}}